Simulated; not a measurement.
{"formula": "CsPH2Cl8", "space_group": "P-1", "property": "band gap", "method": {"name": "HSE06, without phonons or spin–orbit coupling, but for the values that name the coupling", "program": "dft", "known_error": "In our tests on 150 semiconductors to which it gave 1 to 4 eV, HSE06 missed the measured gap by 0.3 eV on average, and was up to about 1 eV too narrow in ionic ones."}, "notes": ["Coordinates of k are in the reciprocal axes of the conventional cell."], "values": {"band_gap_eV": 3.36, "gap_type": "indirect", "valence_top_at": "zone-boundary point k = (0.5, 0, 0.5)", "conduction_bottom_at": "Γ", "least_direct_gap_eV": 3.52, "least_direct_gap_at": "zone-boundary point k = (0.5, 0.5, 0)", "band_gap_with_spin_orbit_eV": 3.36}, "structure": {"cell": {"a": 6.237, "b": 6.255, "c": 7.664, "alpha": 76.68, "beta": 84.61, "gamma": 83.45}, "sites": [["Cs", "1a", 0, 0, 0], ["P", "1g", 0, 0.5, 0.5], ["H", "2i", 0.3917, 0.2204, 0.2771], ["Cl", "2i", 0.0916, 0.5437, 0.7538], ["Cl", "2i", 0.197, 0.1837, 0.5397], ["Cl", "2i", 0.2745, 0.6632, 0.3667], ["Cl", "2i", 0.4612, 0.2132, 0.1127]], "relaxed_in": "r²SCAN+rVV10", "starting_structure": "a calculated one from the Alexandria database"}, "ground_state": {"method": "r²SCAN+rVV10", "program": "dft", "energy_above_hull_meV_per_atom": 24, "band_gap_eV": 2.35, "magnetic_order": "none"}, "notes_on_the_results": {"notes": ["Spin–orbit coupling doesn't change the gap in r²SCAN on this structure, and so is taken not to change HSE06's."]}, "run_times": {"this_property": ["HSE06 single point with band energies (12 atoms, 45 k-points, bands at 7 k-points): 21 s on 16 vCPUs (Intel Xeon).", "r²SCAN single point (12 atoms, 36 k-points): 15 s on 4 vCPUs (Intel Xeon).", "r²SCAN single point (12 atoms, 144 k-points): 9 s on 16 vCPUs (Intel Xeon).", "r²SCAN single point with band energies, 2 runs (12 atoms, 36 k-points): 6 s (bands at 51 k-points) and 7 s (bands at 150 k-points) on 16 vCPUs (Intel Xeon).", "r²SCAN single point with band energies (12 atoms, 36 k-points, bands at 15 k-points): 15 s on 4 vCPUs (Intel Xeon).", "r²SCAN+SOC single point with band energies (12 atoms, 36 k-points, with a search for the band edges over many further k-points): 16 s on 16 vCPUs (Intel Xeon).", "Together these used 18 vCPU-minutes.", "Of these, the runs added for a study of the band edges with spin–orbit coupling (methods run: r²SCAN, r²SCAN+SOC) used 12 vCPU-minutes.", "A calculation may also rest on runs that weren't added for it."]}}